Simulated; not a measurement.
{"formula": "BaAu10Sn", "space_group": "Pmmm", "property": "relaxed structure and formation energy", "method": {"name": "r²SCAN", "program": "dft", "known_error": "On alloys and other crystals with few anions or none in our tests, it missed measured formation enthalpies by 0.05 eV per atom and volumes by 1.5% on average. Its competing phases and elements may have used any of our builds. Put on one zero, their energies agreed within 0.13 meV per atom in nine of ten, but about one magnetic run in fifty ended in another state."}, "notes": ["A learned potential took the relaxation's first steps, and DFT finished it. No distortion of lower symmetry was looked for, except any that an order of spins or orbitals brings, so the crystal may be unstable against one.", "The values with spin–orbit coupling rest on a further run, with no atom moved. All the others leave it out.", "The hull is built from a list of measured and predicted phases of these elements, in the same method. Most of those were relaxed by a learned potential and then loosely by DFT, which in a few left the potential's cell as it was.", "In our tests the cohesive energies of 22 transition metals missed by 0.4 eV per atom on average, and a compound carries its elements' errors in proportion.", "The states at the Fermi level are averaged over about 0.1 eV.", "A label such as Au1 counts that element's sites, in the structure's order.", "The formation energy is relative to bcc Ba, fcc Au and grey Sn.", "Our list of phases has no other structure of this formula, so none was compared.", "r²SCAN puts grey tin, the reference for Sn, about 0.1 eV per atom too far below white tin, the metal (against the real difference in Mehl et al., arXiv:2010.07168). So a metal's formation energy can be about 0.1 eV too high for each Sn atom, as our fit to measured intermetallics also finds, with a wide scatter. That changes its energy above the hull only where elemental Sn is a competing phase."], "structure": {"cell": {"a": 4.676, "b": 5.653, "c": 9.732}, "sites": [["Ba", "1a", 0, 0, 0], ["Au", "1d", 0.5, 0, 0.5], ["Au", "1f", 0.5, 0.5, 0], ["Au", "2q", 0, 0, 0.3443], ["Au", "2r", 0, 0.5, 0.1978], ["Au", "4v", 0.5, 0.2455, 0.2464], ["Sn", "1g", 0, 0.5, 0.5]], "relaxed_in": "r²SCAN", "before_relaxation": {"source": "a calculated one from the Alexandria database", "space_group": "Pmmm", "cell": {"a": 4.676, "b": 5.729, "c": 9.892}, "sites": [["Ba", "1a", 0, 0, 0], ["Au", "1d", 0.5, 0, 0.5], ["Au", "1f", 0.5, 0.5, 0], ["Au", "2q", 0, 0, 0.3444], ["Au", "2r", 0, 0.5, 0.1875], ["Au", "4v", 0.5, 0.247, 0.2489], ["Sn", "1g", 0, 0.5, 0.5]]}}, "values": {"formation_energy_eV_per_atom": -0.211, "energy_above_hull_meV_per_atom": 58, "cohesive_energy_eV_per_atom": 3.5, "band_gap_eV": 0.0, "states_at_fermi_level_per_eV_per_atom": 0.35, "unenhanced_sommerfeld_coefficient_mJ_per_K2_per_mol_of_atoms": 0.84, "density_g_per_cm3": 14.37, "volume_Å3_per_atom": 21.44, "magnetic_order": "none", "formation_energy_with_spin_orbit_eV_per_atom": -0.209, "band_gap_with_spin_orbit_eV": 0.0, "states_at_fermi_level_with_spin_orbit_per_eV_per_atom": 0.38, "dimensions_of_bonding": 3, "is_polar": false, "nearest_neighbours_Å": {"Au–Au": 2.78, "Au–Sn": 2.94, "Ba–Au": 3.35}, "neighbours": {"Ba": "18 Au at 3.35 to 3.67 Å", "Au1": "8 Au (4 at 2.79 and 4 at 2.83 Å)", "Au2": "8 Au (4 at 2.80 and 4 at 3.03 Å) and 4 Ba at 3.67 Å", "Au3": "9 Au at 2.79 to 3.17 Å, 2 Sn at 3.21 Å and 1 Ba at 3.35 Å", "Au4": "8 Au (4 at 2.79, 2 at 3.03 and 2 at 3.17 Å), 1 Sn at 2.94 Å and 2 Ba at 3.42 Å", "Au5": "8 Au at 2.78 to 2.88 Å and 2 Ba at 3.63 Å", "Sn": "6 Au (2 at 2.94 and 4 at 3.21 Å)"}, "lowest_mixture_of_other_formulas": [{"formula": "Ba2Au17", "space_group": "R-3m", "share_of_atoms": 0.704, "formation_energy_eV_per_atom": -0.313, "structure_is_from": "Alexandria"}, {"formula": "AuSn", "space_group": "P6_3/mmc", "share_of_atoms": 0.167, "formation_energy_eV_per_atom": -0.13, "structure_is_from": "the Materials Project"}, {"formula": "BaAu13", "space_group": "Fm-3c", "share_of_atoms": 0.13, "formation_energy_eV_per_atom": -0.215, "structure_is_by_analogy": true}], "energy_above_that_mixture_meV_per_atom": 58}, "notes_on_the_results": {"notes": ["The relaxed crystal is itself among the listed phases, one from Alexandria.", "No lower state came from starting with parallel spins."]}, "run_times": {"relaxation_and_ground_state": ["The learned potential PET-MAD, first guess at the structure, which DFT may not use (12 atoms): 14 s on 4 vCPUs (AMD EPYC).", "r²SCAN single point, 4 runs (12 atoms): from 18 s (36 k-points, spin-polarised) to 32 s (120 k-points, spin-polarised, light settings) on 4 vCPUs (Intel Xeon), summing to 1.7 min.", "r²SCAN single point (12 atoms, 360 k-points): 9 s on 16 vCPUs (Intel Xeon).", "r²SCAN relaxation (12 atoms, 144 k-points, 5 steps): 19 s on 16 vCPUs (Intel Xeon).", "r²SCAN single point with band energies (12 atoms, 180 k-points, bands at 177 k-points): 14 s on 16 vCPUs (AMD EPYC).", "r²SCAN single point with density of states (12 atoms, 90 k-points, 720-point k-mesh for the density of states): 14 s on 16 vCPUs (Intel Xeon).", "r²SCAN+SOC single point with density of states (12 atoms, 90 k-points, 720-point k-mesh for the density of states): 47 s on 16 vCPUs (AMD EPYC).", "Together these used 35 vCPU-minutes."]}}